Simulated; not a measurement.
{"material": "amorphous SiO₂/largely crystalline HfO₂ with an oxide layer of 50% Ge and 50% Li, at 3.6×10¹⁴ cations/cm²", "family": "thinner and thicker dipole layers between amorphous silica and largely crystalline hafnia", "design": {"dopant": "Li", "codopant": "Ge", "share": 50, "cations": 4}, "added_cations_1e14_per_cm2": {"Ge": 1.81, "Li": 1.81}, "method": "Learned potentials made this structure. NEP89 quenched the two films, and PET-MAD relaxed them, and then, with every mass set to 25 u, melted the middle of the stack at 5000 K, held it at 3200 K for 4.5 ps, cooled it to 1400 K in 9 ps and then to 100 K, and relaxed it. r²SCAN at 500 eV (PAW, Γ point, dipole correction) then relaxed it for up to 12 steps, towards 0.12 eV/Å. Atoms tagged 0 stayed where the potentials put them, and those tagged 2 moved as one body. The undoped stacks' and crystalline oxides' values were calculated beforehand in the DFT code, with the same PAW files. A threshold shift is the vacuum step of a blank, which is the same stack with a layer of HfO₂, less this stack's. The blank's layer has as many cations as this one. What HSE06 adds to the blank is taken from a blank with eight. No cell was tested for whether bonds still join the silica to the hafnia.", "check_against_measurements": "At this dose the method failed its check. With La, Al and Y, mean shifts from the blank were 0.165 V off, where predicting no shift gives 0.166, though the three came out in the measured order. From the stack with no layer, which wasn't the check's zero, they were 0.05 V off. The measured values were interpolated or scaled from other doses, and the other elements and quantities are unchecked at this one. No measured shift was compared for Ge. No measured shift was compared for Li.", "limits": "There is no silicon channel, gate metal or fixed charge, and the layer was put at the interface by hand. The potentials have no explicit long-range electrostatics. PET-MAD's energies favour large dipoles more than r²SCAN's do, so it probably exaggerates differences between layers. The slab's free faces can set its gap. The melt's height is fixed by an assumed volume for each oxide, which the added thickness mostly repeats.", "note": "This is one small glass. Its step scatters from glass to glass by 0.6 to 1.2 V, depending on the layer, so only the mean of many is a prediction. A state's shares are as the DFT code divides it among the atoms, and another division would give other shares.", "zero_of_the_shifts": "The blank only adds HfO₂ to HfO₂, which should shift nothing, yet its vacuum step lies 0.21 ± 0.05 V from that of the stack with no layer, for an unknown cause. So the zero of these shifts is unsure by about that much, and those from the blank were mostly more negative than the measured ones.", "threshold_shift_of_all_cells_V": {"mean": -0.476, "standard_error": 0.076, "cells": 126, "mean_from_the_stack_with_no_layer": -0.257}, "r2SCAN": {"vacuum_step_hafnia_less_silica_eV": -1.768, "slab_gap_eV": 4.02, "highest_filled_state_shares": {"O": 0.95, "Si": 0.04, "Hf": 0.0, "Ge": 0.01, "Li": 0.0}, "lowest_empty_state_shares": {"O": 0.4, "Si": 0.0, "Hf": 0.6, "Ge": 0.0, "Li": 0.0}, "threshold_shift_V": 0.108, "largest_force_left_eV_per_angstrom": 0.113, "dopants": {"Ge": {"effective_coordination_number": 3.97, "oxygen_bond_angstrom": 1.754, "share_of_its_oxygens_on_Si": 0.38, "share_of_its_oxygens_on_Hf": 0.75}, "Li": {"effective_coordination_number": 3.9, "oxygen_bond_angstrom": 1.991, "share_of_its_oxygens_on_Si": 0.38, "share_of_its_oxygens_on_Hf": 0.62}}, "Si_O_Si_bridges": 44, "oxygens_on_one_Si": 9, "O_O_bonds": 0}, "structure_from_the_learned_potentials": {"cell_angstrom": [10.5, 10.5, 27.0], "elements": "O Si O O O O Si O O O Si O O O Si O O Si O Si O Si O O O Si O Si Si O Si Si O O O O Si O O O O O Si O O O O O Si Si Si Si O O O O O O O O Si O O Si Si Si O O Si O Si O O Hf O Hf Hf Hf Hf O Hf O Hf Hf O O Hf O Hf O Hf O Hf O O Hf O O O Hf O Hf O O O O O O O O O O Hf O O O O O O O O O O O Hf Hf Hf O Hf O O Hf O O O O Hf O Hf O Hf O O O O O Ge Li Li O Ge O O", "tags": "010100001001101001000101011101000010001111011110110101011011111010010011112211221221121212112222111112212221122121222111122212211112121112222121111111111", "positions_angstrom": [[2.121, 7.28, 5.044], [6.219, 8.568, 9.787], [10.264, 1.556, 7.779], [6.108, 2.561, 12.481], [2.691, 8.242, 7.533], [8.355, 8.876, 6.598], [4.831, 10.38, 5.927], [0.05, 10.174, 5.818], [2.271, 5.33, 13.402], [6.27, 8.581, 8.166], [0.687, 0.964, 6.555], [2.291, 9.795, 11.511], [1.709, 2.777, 9.492], [10.127, 7.461, 5.415], [1.012, 9.148, 12.325], [0.096, 8.623, 7.83], [5.405, 4.219, 6.193], [5.256, 5.79, 10.11], [1.073, 3.748, 7.383], [0.381, 2.865, 8.538], [3.674, 9.359, 5.349], [9.529, 2.643, 11.051], [3.021, 3.514, 5.52], [6.284, 7.031, 10.296], [0.8, 4.905, 5.06], [5.969, 4.212, 12.893], [9.666, 5.533, 16.23], [5.925, 1.002, 12.795], [0.868, 6.426, 5.627], [1.519, 7.47, 12.144], [1.425, 3.586, 5.808], [3.498, 0.993, 8.15], [4.831, 1.484, 5.453], [4.603, 10.494, 7.52], [7.519, 9.371, 10.411], [6.742, 6.724, 6.436], [9.913, 8.779, 6.368], [4.023, 2.496, 7.752], [3.32, 0.716, 9.691], [1.374, 5.069, 10.945], [8.357, 7.618, 14.965], [7.252, 4.078, 14.021], [6.857, 8.356, 6.68], [3.7, 6.264, 10.54], [4.198, 6.122, 15.45], [9.702, 3.337, 9.565], [5.664, 4.66, 11.233], [1.055, 6.288, 7.246], [2.145, 6.531, 10.858], [8.807, 4.039, 13.639], [1.317, 7.613, 8.136], [9.555, 6.556, 14.936], [0.813, 2.128, 5.405], [9.405, 5.594, 13.594], [2.126, 0.716, 7.298], [7.374, 0.155, 12.634], [1.015, 9.578, 13.879], [6.137, 9.443, 5.684], [8.948, 1.158, 10.842], [1.426, 7.351, 9.686], [3.752, 10.2, 10.861], [0.519, 2.664, 11.734], [4.625, 3.855, 14.04], [5.452, 5.758, 6.807], [8.461, 10.222, 11.457], [3.242, 7.932, 6.015], [4.287, 6.706, 6.2], [4.709, 9.039, 10.232], [4.372, 2.923, 6.209], [5.309, 5.519, 8.413], [1.712, 3.431, 10.952], [0.84, 5.828, 18.452], [2.989, 2.805, 16.837], [0.911, 3.614, 15.88], [2.613, 3.322, 19.935], [4.363, 4.736, 20.421], [2.532, 6.927, 14.643], [9.579, 1.032, 17.885], [4.362, 9.984, 20.434], [6.117, 5.848, 20.141], [6.069, 6.533, 18.1], [9.612, 3.319, 19.939], [0.862, 4.734, 20.421], [2.706, 6.474, 17.861], [2.167, 5.201, 16.234], [2.612, 0.596, 20.139], [9.478, 6.532, 18.036], [4.362, 8.61, 21.906], [0.8, 9.303, 15.897], [7.859, 3.361, 21.894], [4.534, 9.787, 15.409], [6.004, 8.228, 15.489], [9.614, 2.068, 21.523], [2.612, 8.57, 19.951], [4.359, 3.364, 21.892], [0.864, 9.982, 20.434], [9.932, 9.44, 11.788], [0.901, 10.392, 18.26], [0.563, 2.325, 17.322], [4.397, 4.098, 16.334], [9.529, 10.498, 16.123], [7.865, 4.734, 20.424], [0.862, 6.168, 21.952], [8.089, 2.28, 17.754], [4.363, 0.925, 21.951], [6.11, 3.324, 19.937], [6.11, 8.572, 19.951], [6.358, 5.534, 16.304], [7.879, 5.231, 18.412], [0.863, 0.924, 21.953], [0.866, 3.363, 21.892], [0.483, 7.282, 14.707], [2.613, 7.315, 21.53], [4.416, 7.558, 18.045], [7.868, 6.168, 21.955], [9.612, 0.591, 20.143], [6.115, 0.597, 20.141], [2.648, 10.467, 16.169], [9.776, 3.29, 14.675], [4.367, 0.518, 18.328], [5.235, 0.631, 14.218], [9.614, 5.846, 20.137], [9.611, 8.568, 19.95], [4.363, 6.169, 21.95], [6.321, 1.259, 17.921], [7.861, 9.982, 20.437], [6.113, 2.072, 21.522], [4.768, 0.471, 11.802], [2.537, 1.135, 17.822], [6.305, 10.397, 16.472], [7.95, 10.264, 18.339], [2.614, 2.073, 21.52], [4.318, 5.016, 18.195], [2.612, 5.848, 20.136], [2.172, 7.87, 16.515], [5.913, 5.97, 13.29], [7.925, 9.064, 16.411], [7.863, 0.923, 21.956], [9.614, 7.314, 21.53], [0.863, 8.61, 21.906], [6.115, 7.317, 21.532], [5.746, 2.808, 16.812], [7.858, 8.608, 21.908], [1.976, 2.789, 14.424], [3.665, 8.477, 14.199], [9.953, 8.204, 17.009], [2.985, 3.73, 13.413], [0.517, 5.79, 12.661], [7.55, 3.937, 16.948], [3.086, 3.193, 11.755], [5.864, 6.568, 14.908], [7.636, 7.684, 17.797], [8.732, 3.592, 12.065]]}, "structure_after_r2SCAN": {"cell_angstrom": [10.5, 10.5, 27.0], "elements": "O Si O O O O Si O O O Si O O O Si O O Si O Si O Si O O O Si O Si Si O Si Si O O O O Si O O O O O Si O O O O O Si Si Si Si O O O O O O O O Si O O Si Si Si O O Si O Si O O Hf O Hf Hf Hf Hf O Hf O Hf Hf O O Hf O Hf O Hf O Hf O O Hf O O O Hf O Hf O O O O O O O O O O Hf O O O O O O O O O O O Hf Hf Hf O Hf O O Hf O O O O Hf O Hf O Hf O O O O O Ge Li Li O Ge O O", "tags": "010100001001101001000101011101000010001111011110110101011011111010010011112211221221121212112222111112212221122121222111122212211112121112222121111111111", "positions_angstrom": [[2.121, 7.28, 5.044], [6.268, 8.516, 9.78], [10.264, 1.556, 7.779], [6.23, 2.475, 12.386], [2.691, 8.242, 7.533], [8.355, 8.876, 6.598], [4.831, 10.38, 5.927], [0.05, 10.174, 5.818], [2.423, 5.241, 13.279], [6.27, 8.581, 8.166], [0.687, 0.964, 6.555], [2.36, 9.722, 11.472], [1.731, 2.699, 9.437], [10.127, 7.461, 5.415], [1.094, 9.057, 12.278], [0.096, 8.623, 7.83], [5.405, 4.219, 6.193], [5.318, 5.745, 10.096], [1.073, 3.748, 7.383], [0.381, 2.865, 8.538], [3.674, 9.359, 5.349], [9.615, 2.544, 11.027], [3.021, 3.514, 5.52], [6.354, 6.98, 10.285], [0.8, 4.905, 5.06], [6.098, 4.114, 12.815], [9.856, 5.372, 16.127], [6.033, 0.926, 12.729], [0.868, 6.426, 5.627], [1.614, 7.39, 12.109], [1.425, 3.586, 5.808], [3.498, 0.993, 8.15], [4.831, 1.484, 5.453], [4.603, 10.494, 7.52], [7.595, 9.297, 10.37], [6.742, 6.724, 6.436], [9.913, 8.779, 6.368], [4.023, 2.496, 7.752], [3.365, 0.685, 9.691], [1.454, 5.002, 10.861], [8.48, 7.417, 14.878], [7.351, 3.948, 13.994], [6.857, 8.356, 6.68], [3.775, 6.219, 10.539], [4.339, 6.02, 15.334], [9.726, 3.323, 9.581], [5.747, 4.578, 11.165], [1.055, 6.288, 7.246], [2.218, 6.471, 10.815], [8.908, 3.875, 13.622], [1.317, 7.613, 8.136], [9.714, 6.396, 14.839], [0.813, 2.128, 5.405], [9.549, 5.408, 13.524], [2.126, 0.716, 7.298], [7.479, 0.084, 12.578], [1.113, 9.47, 13.831], [6.137, 9.443, 5.684], [9.083, 1.048, 10.777], [1.474, 7.315, 9.674], [3.814, 10.148, 10.836], [0.609, 2.608, 11.697], [4.743, 3.751, 13.933], [5.452, 5.758, 6.807], [8.557, 10.133, 11.404], [3.242, 7.932, 6.015], [4.287, 6.706, 6.2], [4.762, 8.979, 10.224], [4.372, 2.923, 6.209], [5.309, 5.519, 8.413], [1.789, 3.366, 10.885], [1.007, 5.648, 18.321], [3.132, 2.656, 16.718], [1.055, 3.475, 15.797], [2.78, 3.089, 19.784], [4.531, 4.503, 20.27], [2.69, 6.838, 14.518], [9.735, 0.867, 17.764], [4.53, 9.75, 20.284], [6.285, 5.615, 19.99], [6.22, 6.355, 17.982], [9.779, 3.085, 19.788], [1.03, 4.5, 20.27], [2.87, 6.313, 17.725], [2.332, 5.048, 16.103], [2.78, 0.363, 19.988], [9.629, 6.352, 17.919], [4.529, 8.376, 21.756], [0.945, 9.172, 15.835], [8.026, 3.128, 21.743], [4.687, 9.673, 15.316], [6.149, 8.101, 15.401], [9.781, 1.834, 21.372], [2.78, 8.337, 19.8], [4.527, 3.131, 21.741], [1.032, 9.749, 20.284], [10.01, 9.334, 11.752], [1.061, 10.194, 18.104], [0.734, 2.15, 17.228], [4.536, 3.944, 16.188], [9.667, 10.338, 16.012], [8.032, 4.501, 20.274], [1.03, 5.935, 21.801], [8.245, 2.103, 17.601], [4.531, 0.692, 21.801], [6.278, 3.091, 19.786], [6.278, 8.338, 19.801], [6.494, 5.378, 16.185], [8.042, 5.029, 18.269], [1.031, 0.691, 21.802], [1.033, 3.129, 21.741], [0.626, 7.132, 14.595], [2.781, 7.082, 21.38], [4.576, 7.394, 17.945], [8.036, 5.935, 21.804], [9.78, 0.358, 19.993], [6.283, 0.363, 19.99], [2.798, 10.338, 16.051], [9.873, 3.118, 14.658], [4.528, 0.328, 18.178], [5.36, 0.563, 14.163], [9.782, 5.613, 19.986], [9.779, 8.334, 19.799], [4.53, 5.936, 21.8], [6.482, 1.101, 17.79], [8.029, 9.748, 20.286], [6.281, 1.839, 21.371], [4.842, 0.415, 11.77], [2.694, 0.979, 17.695], [6.496, 10.272, 16.333], [8.114, 10.078, 18.212], [2.781, 1.839, 21.37], [4.48, 4.845, 18.059], [2.779, 5.615, 19.985], [2.32, 7.726, 16.412], [6.076, 5.854, 13.194], [8.077, 8.894, 16.302], [8.031, 0.69, 21.806], [9.782, 7.081, 21.38], [1.031, 8.376, 21.756], [6.282, 7.084, 21.381], [5.87, 2.66, 16.72], [8.026, 8.375, 21.757], [2.106, 2.696, 14.309], [3.822, 8.392, 14.092], [10.089, 8.028, 16.886], [3.109, 3.634, 13.291], [0.627, 5.683, 12.59], [7.673, 3.75, 16.769], [3.186, 3.106, 11.634], [6.02, 6.443, 14.815], [7.792, 7.5, 17.687], [8.788, 3.422, 12.062]]}, "run_times": ["melt and quench of 2 cells with the learned potential PET-MAD, 64 runs (153 atoms): 1,897 to 5,195 s each on 4 vCPUs (AMD EPYC, Intel Xeon).", "r²SCAN relaxation, 127 runs (153 atoms): 91 to 842 s each on 16 vCPUs (AMD EPYC, Intel Xeon).", "HSE06 single point, 4 runs (153 atoms): 380 to 517 s each on 16 vCPUs (AMD EPYC)."]}